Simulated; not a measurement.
{"film": "amorphous In–La oxide (In:La = 5:1)", "defect": "one added H", "series": "Added H atoms in amorphous In–La oxide (In:La = 5:1), from site to site", "method": "Plane-wave PAW DFT in our DFT code, at the one k-point (¼, ¼, ¼) and at the film's own fixed lattice. r²SCAN found the structures, with the middle of a smooth cutoff at 330 eV in the searches and then at 540 eV. HSE06, DD-PBE0 and HISS are single points at those structures, at 510 eV. DD-PBE0 has 1/ε∞ = 0.245 of exact exchange, by the film's calculated ε∞, and HISS is a double range-separated hybrid. An even number of electrons was relaxed without spin, and then tested for a lower magnetic state in r²SCAN, but in the hybrids only at saddles with a narrow gap. \"HSE06, relaxed\" is no single point, but has each structure converged again in HSE06. At each charge DFT relaxed starting structures about the site, and for a full shell that stayed there a learned potential proposed more. The lowest form at the site was taken, which needn't be the lowest in the cell. Where hops were searched, it then settled, step by step, into any lower minimum that it reaches with its electrons kept, either over less than 0.2 eV or, if that minimum is no hop away, by a way no higher than its lowest hop. Values are for the settled form unless they say otherwise. H was searched throughout one sphere, of radius 3.5 Å about an O, so its forms lie at different places. At +1 it's a hydroxyl. At −1 it was searched as H⁻ on metal, and separately as a hydroxyl beside two electrons that metals trap within 4.2 Å of the H, and a level takes the lower of those in each method unless it says otherwise. That second search mostly began by drawing two metals together as the O between them made way, or by making room for a lone pair on any Sn, Sb or Ge. It had no learned potential, hops or settling, so how fast its form arises is unknown, and charge 0 wasn't started from it. A hop moves an O or H by over 1.5 Å to another site, or changes what an H is bonded to. It keeps any trapped electrons at every minimum and saddle on its way, and in r²SCAN has a barrier back of at least 0.15 eV. Its barrier is r²SCAN's highest saddle over the start, with no zero-point energy or correction for images. Where it has several, those within 0.1 eV of that one were tested too, and some lower ones, as where its prefactor is large. Its rate adds the waiting time over any of them that lengthens the wait by a quarter or more in some method. An untested one may still be the slowest. A rate is along that one way, and counts no time in any minimum but the start. A hop's end may fall further. A single hop may be undone, so these aren't the activation energies of diffusion. Climbing-image nudged elastic bands (NEBs) ran towards the likeliest neighbouring minima. A saddle was sought at each hump, and any that converged was relaxed down both sides, until saddles, or NEBs with no hump, joined the two ends, or a few rounds had run. The lowest hops found are given, with each sort of end in turn. Rates are from harmonic transition-state theory with quantum modes and no thermal expansion, times Skodje and Truhlar's tunnelling factor for a parabolic barrier. A prefactor is one saddle's rate divided by exp(−barrier/kT), so it includes the zero-point energy, which the barrier leaves out. Every method's rate has r²SCAN's prefactor, in which any other mode within 15 cm⁻¹ of zero counts as 15. The modes are the whole cell's, at the lower cutoff. Structures and charges are r²SCAN's. A metal counts as bonded to O and to H within 2.65 and 2.45 Å for In and 3.2 and 2.9 Å for La. A bond to O is broken or made if it passes that by 0.15 Å on both sides. Coordinates are in Å from the O, the vacant site, the H or the middle of two H.", "film's_making": "The film is modelled by 6 cubic and periodic cells of 150 atoms, with no surface and no hydrogen of their own. They're fully oxidised (In at +3, La at +3), so no cation dopes them, and they have no carriers. A learned potential cooled each from a melt, at 30 K/ps from 1,900 to 700 K, at no pressure. Its cations began mixed at random, and cells so small can't show whether they would separate. r²SCAN relaxed the cells to zero pressure, though a cube keeps a shear stress, mostly of 1 to 2 GPa, and aged them: it put a vacancy (neutral, and +2) or a proton at each O, or a hydride beside each metal atom, relaxed, undid that and relaxed again, and kept forms that were over 0.04 eV lower with no O–O or metal–metal bond. A wider search can still find lower ones. A sputtered or ALD film isn't made so, and its structure may differ.", "known_errors": "A random sample of defects was repeated, across some tens of amorphous oxides of In or Sn with various other cations. At the same structures, 55 r²SCAN barriers differed in VASP by 0.04 eV (root mean square; 5% of their mean). Against the RPA at the same structures, 227 barriers differed by 14% of their mean in r²SCAN, 8% in HSE06, 7% in DD-PBE0 and 18% in HISS (root mean squares). On average r²SCAN's were 7% lower, and HISS's 7% higher. The following tests are of the same methods in amorphous In–Ga–Zn oxides, and not in this film. At 34 sites r²SCAN's search was repeated with twice the effort and another seed. Of their 50 lowest barriers, 37 stayed within 0.05 eV. The rest moved by a median of 24%, and three several-fold, mostly as the defect began in another form. At the full cutoff and with opposite finite differences, 12 hops' r²SCAN prefactors moved by 0.08 of a decade (root mean square; 20%), but the harmonic approximation itself wasn't tested. Converged again in cells eight times as large, in r²SCAN at the lower cutoff, 61 barriers moved by 0.10 eV (root mean square; 12% of their mean), and most where the defect rearranges the film widely. Nine more had saddles whose filled level lay over r²SCAN's conduction edge or within 0.3 eV of it, and at least four of those ionised. Even with their electrons kept at the defect, the nine fell by 25% on average (17% in HSE06 at those structures), and two by over 75%. ", "lab_check": "Nothing that this method gives for defects in this film has been checked against measurements. Against six measured amorphous oxides with Sn or Mg, HSE06's gaps were on average 31% too narrow, and HISS's and DD-PBE0's 12 and 15% off (root mean squares). What follows is of the same method in oxides of In, Ga and Zn alone. We found no measurement of single hops in a film, or of H⁻'s, so only H⁺'s long-range diffusion was tested. For H⁺ in crystalline In₂O₃, HSE06's diffusivity at 450 °C was 6 times the measured one, within our bar of 30 times, but its activation energy was 44% (0.21 eV) too high, which misses our bar of 25%. In amorphous InGaZnO₄, HSE06's diffusivity (a geometric mean of eight cells) was off from four measured ones by a factor of 12 (from the logarithms' root mean square), within the bar of 30, being about 12 times too low at 100 °C and 19 times too high at 400. Its activation energy was 54% (0.44 eV) over the slope through those four, which misses the bar of 25%, and the other methods' were 46 to 68% over. The search was widened after the first comparison, in which HSE06 had a factor of 14 and 61%. The four are from one study, by way of a later paper's figure, of films rich in H whose ratio we took to be 1:1:1, and don't lie on one line: deuterium's slope up to 200 °C is 0.89 eV, and H's from 300 °C is 1.29. In crystalline ZnO, where we set no bar as measured slopes disagree, HSE06's diffusivity at 300 °C was about 85 times two measured ones, which traps may lower. Models of films' anneals and transistors' drift that were built on like calculations have missed their tests against measurements.", "cell": {"atoms": "In50 La10 O90", "side_Å": 12.79, "film's_density_g/cm³": 6.82}, "site": "cell 5, site 95, an O that was chosen at random, apart from its cell's others", "charges": [{"charge": "+1", "start": {"hydrogen_is": "a hydroxyl", "hydrogen": [{"nearest_O_Å": 0.974, "next_O_Å": 2.23, "between_those_O_Å": 2.84, "nearest_O's_metals": "In at 2.21 Å (6 O), In at 2.30 Å (5 O), In at 2.42 Å (6 O)", "Bader_charge_e": 0.57}]}, "search": "16 relaxations at neighbouring places, 48 NEBs and 53 saddles", "hops": [{"hop": "the proton moves to another O", "saddles_on_the_way": 5, "H_moves_Å": [4.88], "film's_change": {"furthest_move": "O by 0.69 Å", "move_over_0.5_Å": "2 O and 1 In", "bonds_made": "1 In–O and 2 La–O"}, "saddle": {"its_unstable_mode_moves_most": "H", "hydrogen": [{"nearest_O_Å": 1.233, "next_O_Å": 1.24, "between_those_O_Å": 2.45, "nearest_O's_metals": "In at 2.21 Å (5 O), In at 2.24 Å (6 O), In at 2.37 Å (6 O)", "Bader_charge_e": 0.6}], "atoms_within_3.5_Å_of_the_moving_H_xyz": "H 0.00 0.00 0.00; O 0.83 -0.16 0.90; O -0.72 -0.18 -1.00; In 1.24 -1.67 -0.88; In -1.99 -1.90 -0.62; O -1.51 -1.92 1.47; O 1.91 -0.15 -2.22; La -2.38 1.70 -0.37; In -0.11 -0.63 2.88; O 0.34 2.24 -1.94; In -0.20 0.61 -3.14; In 2.97 0.13 1.35; O -0.27 -3.13 -1.12; O -0.10 1.66 2.96; La 1.22 3.05 1.11", "imaginary_wavenumber_cm⁻¹": 1129}, "end": {"hydrogen_is": "a hydroxyl", "hydrogen": [{"nearest_O_Å": 0.985, "next_O_Å": 1.9, "between_those_O_Å": 2.81, "nearest_O's_metals": "In at 2.20 Å (6 O), In at 2.29 Å (6 O), La at 2.57 Å (7 O)", "Bader_charge_e": 0.59}]}, "end_over_the_start_eV": {"r²SCAN": 0.35, "HSE06": 0.35, "DD-PBE0": 0.35, "HISS": 0.39, "HSE06, relaxed": 0.36}, "barrier_eV": {"r²SCAN": 0.61, "HSE06": 0.7, "DD-PBE0": 0.7, "HISS": 0.84, "HSE06, relaxed": 0.71}, "barrier's_range_across_methods": {"eV": 0.23, "percent_of_their_mean": 32}, "zero-point_change_eV": -0.17, "other_saddles_that_slow_it": [{"over_r²SCAN's_highest_eV": {"r²SCAN": -0.23, "HSE06": -0.33, "DD-PBE0": -0.33, "HISS": -0.42}, "imaginary_wavenumber_cm⁻¹": 71, "zero-point_change_eV": -0.03, "prefactor_THz": {"100 °C": 16.0, "250 °C": 14.0, "400 °C": 12.0}}, {"over_r²SCAN's_highest_eV": {"r²SCAN": -0.25, "HSE06": -0.34, "DD-PBE0": -0.34, "HISS": -0.48}, "imaginary_wavenumber_cm⁻¹": 431, "zero-point_change_eV": -0.03, "prefactor_THz": {"100 °C": 55.0, "250 °C": 50.0, "400 °C": 49.0}}, {"over_r²SCAN's_highest_eV": {"r²SCAN": -0.28, "HSE06": -0.31, "DD-PBE0": -0.32, "HISS": -0.4}, "imaginary_wavenumber_cm⁻¹": 27, "zero-point_change_eV": -0.04, "prefactor_THz": {"100 °C": 15.0, "250 °C": 13.0, "400 °C": 12.0}}], "rates": {"100 °C": {"prefactor_THz": 11000.0, "log10_of_the_rate_per_second": {"r²SCAN": 7.5, "HSE06": 6.6, "DD-PBE0": 6.6, "HISS": 4.7, "HSE06, relaxed": 6.5}, "range_in_decades": 2.8, "H's_rate_over_D's": 3.4}, "250 °C": {"prefactor_THz": 2400.0, "log10_of_the_rate_per_second": {"r²SCAN": 9.0, "HSE06": 8.5, "DD-PBE0": 8.5, "HISS": 7.3, "HSE06, relaxed": 8.4}, "range_in_decades": 1.8, "H's_rate_over_D's": 2.0}, "400 °C": {"prefactor_THz": 1100.0, "log10_of_the_rate_per_second": {"r²SCAN": 9.9, "HSE06": 9.6, "DD-PBE0": 9.6, "HISS": 8.7, "HSE06, relaxed": 9.5}, "range_in_decades": 1.2, "H's_rate_over_D's": 1.5}}, "notes": ["Its prefactor is unusually large, as the modes are much softer at the saddle. The harmonic rate may be too high.", "Its rates, and H's over D's (in r²SCAN), count the other saddles given too, while the barrier and the prefactor beside them are those of r²SCAN's highest alone. A height over it is from single points at both saddles, as the search left them, with spin tested only at a narrow gap. Relaxed HSE06 takes HSE06's."]}, {"hop": "the proton moves to another O", "saddles_on_the_way": 1, "H_moves_Å": [1.74], "film's_change": {"furthest_move": "O by 0.63 Å", "move_over_0.5_Å": "1 O", "bonds_made": "1 La–O"}, "saddle": {"its_unstable_mode_moves_most": "H", "hydrogen": [{"nearest_O_Å": 1.201, "next_O_Å": 1.3, "between_those_O_Å": 2.43, "nearest_O's_metals": "In at 2.19 Å (5 O), In at 2.22 Å (6 O), In at 2.23 Å (6 O)", "Bader_charge_e": 0.6}], "atoms_within_3.5_Å_of_the_moving_H_xyz": "H 0.00 0.00 0.00; O -0.52 -1.08 -0.02; O 0.81 0.89 -0.49; In 1.38 -1.23 -1.17; In -0.76 2.32 -0.81; O -1.15 2.01 1.27; O 2.67 -0.69 0.60; O -1.75 0.90 -2.07; In -1.94 -1.21 -1.73; In 2.82 1.41 0.34; In -0.87 -2.87 1.20; In 1.90 -1.09 2.58; O -0.12 -2.33 -2.49"}, "end": {"hydrogen_is": "a hydroxyl", "hydrogen": [{"nearest_O_Å": 0.979, "next_O_Å": 2.18, "between_those_O_Å": 3.14, "nearest_O's_metals": "In at 2.26 Å (5 O), In at 2.27 Å (6 O), In at 2.29 Å (6 O)", "Bader_charge_e": 0.6}]}, "end_over_the_start_eV": {"r²SCAN": -0.2, "HSE06": -0.14, "DD-PBE0": -0.14, "HISS": -0.13, "HSE06, relaxed": -0.13}, "barrier_eV": {"r²SCAN": 0.63, "HSE06": 0.64, "DD-PBE0": 0.64, "HISS": 0.7, "HSE06, relaxed": 0.64}, "barrier's_range_across_methods": {"eV": 0.07, "percent_of_their_mean": 11}, "notes": ["It has no rates, as the start or the saddle has another imaginary mode, or the saddle none."]}], "notes": ["1 of the lowest hops didn't hold at the full cutoff."]}, {"charge": "−1", "start": {"hydrogen_is": "H on metal", "hydrogen": [{"nearest_O_Å": 2.482, "its_metals": "In at 1.77 Å (5 O), In at 1.86 Å (5 O)", "Bader_charge_e": -0.44}]}, "search": "22 relaxations at neighbouring places, 18 NEBs and 28 saddles", "ionising": "It can give electrons to the conduction band, as it becomes a hydroxyl. In r²SCAN the lowest such way found has its top 1.54 eV over the start. That is only an upper bound, and has no rate, since the band lies well over its true edge at this k-point.", "hops": [{"hop": "H moves among the metals", "saddles_on_the_way": 1, "H_moves_Å": [2.79], "film's_change": {"furthest_move": "O by 1.80 Å", "move_over_0.5_Å": "7 O", "bonds_broken": "5 In–O and 4 La–O", "bonds_made": "4 In–O and 1 La–O"}, "saddle": {"its_unstable_mode_moves_most": "H", "hydrogen": [{"nearest_O_Å": 2.296, "its_metals": "In at 1.70 Å (4 O)", "Bader_charge_e": -0.3}], "atoms_within_3.5_Å_of_the_moving_H_xyz": "H 0.00 0.00 0.00; In -0.91 -1.36 0.46; O -1.16 1.40 1.41; O 1.50 -2.10 0.01; O -0.25 -1.73 -2.11; O -1.43 1.59 -1.73; O 2.39 1.17 0.95; In 0.74 2.47 1.58; In -1.08 -0.10 -2.85; O -3.06 -0.53 0.12; O 1.11 0.90 -2.77; In 2.88 -0.86 0.85; In -2.70 1.57 -0.10; In 1.84 -1.76 -2.08; In 0.42 2.82 -2.00", "imaginary_wavenumber_cm⁻¹": 86}, "end": {"hydrogen_is": "H on metal", "hydrogen": [{"nearest_O_Å": 2.592, "its_metals": "In at 1.74 Å (4 O)", "Bader_charge_e": -0.38}]}, "end_over_the_start_eV": {"r²SCAN": 0.37, "HSE06": 0.32, "DD-PBE0": 0.32, "HISS": 0.33, "HSE06, relaxed": 0.3}, "barrier_eV": {"r²SCAN": 0.87, "HSE06": 0.64, "DD-PBE0": 0.65, "HISS": 0.52, "HSE06, relaxed": 0.64}, "barrier's_range_across_methods": {"eV": 0.35, "percent_of_their_mean": 53}, "zero-point_change_eV": 0.04, "rates": {"100 °C": {"prefactor_THz": 2.2, "log10_of_the_rate_per_second": {"r²SCAN": 0.6, "HSE06": 3.7, "DD-PBE0": 3.6, "HISS": 5.3, "HSE06, relaxed": 3.7}, "range_in_decades": 4.7, "H's_rate_over_D's": 1.1}, "250 °C": {"prefactor_THz": 2.7, "log10_of_the_rate_per_second": {"r²SCAN": 4.0, "HSE06": 6.3, "DD-PBE0": 6.2, "HISS": 7.4, "HSE06, relaxed": 6.3}, "range_in_decades": 3.4, "H's_rate_over_D's": 1.1}, "400 °C": {"prefactor_THz": 3.0, "log10_of_the_rate_per_second": {"r²SCAN": 5.9, "HSE06": 7.7, "DD-PBE0": 7.6, "HISS": 8.6, "HSE06, relaxed": 7.7}, "range_in_decades": 2.6, "H's_rate_over_D's": 1.1}}}, {"hop": "from H on metal to a hydroxyl", "saddles_on_the_way": 1, "H_moves_Å": [2.92], "film's_change": {"furthest_move": "In by 0.87 Å", "move_over_0.5_Å": "2 In and 3 O", "bonds_broken": "5 In–O", "bonds_made": "4 In–O"}, "saddle": {"its_unstable_mode_moves_most": "H", "hydrogen": [{"nearest_O_Å": 1.326, "next_O_Å": 2.41, "between_those_O_Å": 2.92, "nearest_O's_metals": "In at 2.11 Å (5 O), In at 2.14 Å (5 O), In at 2.30 Å (5 O), La at 2.68 Å (8 O)", "its_metals": "In at 2.02 Å (4 O), In at 2.11 Å (5 O), In at 2.42 Å (5 O)", "Bader_charge_e": 0.06}], "atoms_within_3.5_Å_of_the_moving_H_xyz": "H 0.00 0.00 0.00; O -0.44 1.04 -0.69; In -0.18 -1.58 1.24; In -0.21 -0.64 -2.00; O -0.28 0.89 2.22; In -1.97 1.19 0.76; O 1.98 0.48 -1.85; O -2.44 -0.86 1.06; In 1.35 2.44 -1.08; O 2.12 -2.27 0.79; O 0.85 -2.30 -2.41; O 1.13 3.21 0.75", "imaginary_wavenumber_cm⁻¹": 1427}, "end": {"hydrogen_is": "a hydroxyl", "hydrogen": [{"nearest_O_Å": 1.006, "next_O_Å": 1.6, "between_those_O_Å": 2.6, "nearest_O's_metals": "In at 2.07 Å (5 O), In at 2.25 Å (4 O), La at 2.43 Å (8 O)", "Bader_charge_e": 0.63}], "trapped_electrons": {"of_the_highest_filled_level": "In with 5 O has 18% (and gains 0.56 e), In with 4 O has 18% (and gains 0.48 e)", "closest_of_those_metals": "In–In at 2.94 Å, against 3.73 in the perfect film"}}, "end_over_the_start_eV": {"r²SCAN": -0.15, "HSE06": -0.2, "DD-PBE0": -0.19, "HISS": 0.02, "HSE06, relaxed": -0.23}, "barrier_eV": {"r²SCAN": 1.24, "HSE06": 1.25, "DD-PBE0": 1.26, "HISS": 1.51, "HSE06, relaxed": 1.24}, "barrier's_range_across_methods": {"eV": 0.27, "percent_of_their_mean": 21}, "zero-point_change_eV": -0.08, "rates": {"100 °C": {"prefactor_THz": 950.0, "log10_of_the_rate_per_second": {"HSE06": -1.9, "DD-PBE0": -2.0, "HISS": -5.4, "HSE06, relaxed": -1.7}, "range_in_decades": 3.6, "H's_rate_over_D's": 6.6}, "250 °C": {"prefactor_THz": 180.0, "log10_of_the_rate_per_second": {"HSE06": 2.2, "DD-PBE0": 2.2, "HISS": -0.3, "HSE06, relaxed": 2.3}, "range_in_decades": 2.6, "H's_rate_over_D's": 2.6}, "400 °C": {"prefactor_THz": 100.0, "log10_of_the_rate_per_second": {"HSE06": 4.7, "DD-PBE0": 4.6, "HISS": 2.7, "HSE06, relaxed": 4.8}, "range_in_decades": 2.0, "H's_rate_over_D's": 2.0}}, "notes": ["At the saddle, in r²SCAN, the highest filled level lies over the conduction edge or within 0.3 eV of it, so in a larger cell the band may take its electrons.", "At the end, in r²SCAN, the highest filled level lies over the conduction edge or within 0.3 eV of it, so in a larger cell the band may take its electrons."]}]}], "note_on_the_runs": "A run of rough relaxations has up to four, with the time of all and the steps of the longest.", "run_times": ["rough r²SCAN relaxations of a search, in our DFT code, 10 runs (151 atoms): 404 to 2,337 s each on 4 vCPUs (AMD EPYC, Intel Xeon).", "rough r²SCAN bands, with their saddles and descents, in our DFT code, 66 runs (151 atoms): 243 to 7,870 s each on 4 vCPUs (AMD EPYC, Intel Xeon).", "r²SCAN saddle search and single point, in our DFT code, 5 runs (151 atoms): 285 to 599 s each on 8 vCPUs (Intel Xeon).", "single points in HSE06, DD-PBE0, HISS, with the search for lower states, in our DFT code, 8 runs (151 atoms): 577 to 1,185 s each on 16 vCPUs (AMD EPYC, Intel Xeon).", "HSE06 saddle search and single point, in our DFT code, 4 runs (151 atoms): 653 to 1,103 s each on 16 vCPUs (AMD EPYC, Intel Xeon).", "r²SCAN relaxation and single point, in our DFT code, 5 runs (151 atoms): 158 to 569 s each on 8 vCPUs (AMD EPYC, Intel Xeon).", "HSE06 relaxation and single point, in our DFT code, 5 runs (151 atoms): 374 to 717 s each on 16 vCPUs (AMD EPYC, Intel Xeon).", "the whole cell's rough r²SCAN force constants, by finite differences, in our DFT code, 10 runs (151 atoms): 169 to 224 s each on one H100.", "single points in HSE06, DD-PBE0, HISS, with the search for lower states, in our DFT code (151 atoms): 1,192 s on 32 vCPUs (AMD EPYC).", "single points in r²SCAN, HSE06, DD-PBE0, HISS, with the search for lower states, in our DFT code, 4 runs (151 atoms): 41 to 55 s each on one H100."]}